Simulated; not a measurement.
{"formula": "CsRbNaF3", "space_group": "P2_1/m", "property": "orbital make-up of the electronic states", "method": {"name": "r²SCAN, with Löwdin's projections of the states", "program": "our DFT code", "known_error": "In our tests on 61 crystals, our DFT code and VASP agreed within 0.05 eV on a centre and 1 point on a share nine times in ten, but another choice of orbitals often changes a share by 10 to 60% of itself, and typically moves a centre by 0.1 eV, or by 0.3 for an early metal's d and 0.7 for a metal's p."}, "notes": ["Our DFT code projects the states on free atoms' orbitals, made orthogonal by Löwdin's method, and our own script averages over energy, so counts and shares are approximate.", "A shell's centre is the mean energy of the middle 80% of its filled states, over all its element's atoms, and its marks are the means around their 10% and 90% points. Its count includes its share of the bonds, so a formally empty shell has one too.", "What a shell has below the lowest energy that is counted, as in the 2s bands of N, O and F, is left out, so its count can be short.", "Energies are from the valence-band top, and states are counted down to −12 eV, or −17 for Cs 5p and Rb 4p. A shell may have gaps between its marks, so its centre is a mean and needn't be a level. Weight in a distant band can pull a mark far out, and the centre too.", "The shares of the highest filled and the lowest empty state are means over any states that are degenerate with them. Those within 0.3 eV can differ, since a flatter band nearby can outweigh that state.", "The empty d shell of Cs isn't projected on, so the other atoms' shares take in part of that weight.", "These states are calculated without spin–orbit coupling, which would split Cs 5p and Rb 4p.", "The remaining notes are on the crystal's structure and ground state.", "The gap of a halide in r²SCAN is typically 25 to 35% too narrow, by our tests."], "caution": "Some of these results are doubtful; see the notes after them.", "values": {"filled_shells": {"Cs 5p": {"electrons_per_atom": 5.9, "centre_eV": -5.23, "lower_mark_eV": -5.7, "upper_mark_eV": -4.4}, "Rb 4p": {"electrons_per_atom": 6.0, "centre_eV": -7.49, "lower_mark_eV": -7.7, "upper_mark_eV": -7.3}, "F 2p": {"electrons_per_atom": 5.8, "centre_eV": -0.5, "lower_mark_eV": -1.0, "upper_mark_eV": -0.2}}, "shares_within_0.3_eV_of_the_valence_band_top_percent": {"F 2p": 95, "the rest": 5}, "shares_within_0.3_eV_of_the_conduction_band_bottom_percent": {"F 2p": 1, "the rest": 99}, "shares_of_the_highest_filled_state_percent": {"F 2p": 96, "the rest": 4}, "shares_of_the_lowest_empty_state_percent": {"the rest": 100}}, "structure": {"cell": {"a": 6.604, "b": 3.992, "c": 9.428, "beta": 102.44}, "sites": [["Cs", "2e", 0.1538, 0.25, 0.1755], ["Rb", "2e", 0.7372, 0.25, 0.4424], ["Na", "2e", 0.3787, 0.25, 0.8645], ["F", "2e", 0.0715, 0.25, 0.6872], ["F", "2e", 0.5424, 0.25, 0.6777], ["F", "2e", 0.6876, 0.25, 0.0394]], "relaxed_in": "r²SCAN", "starting_structure": "a calculated one from the Alexandria database"}, "ground_state": {"method": "r²SCAN", "program": "our DFT code", "energy_above_hull_meV_per_atom": 32, "magnetic_order": "none"}, "notes_on_the_results": {"notes": ["The highest energy at which Cs 5p holds most of the states is −4.61 eV, and the next band begins 3.40 eV above that. The highest energy at which Rb 4p holds most of the states is −7.21 eV, and the next band begins 1.35 eV above that.", "The rest of the states lies in shells that aren't named, such as most elements' outer s, or in no orbital, as between the atoms. At the conduction-band bottom it is so large that the named shells are a poor description. Most metals' empty p shells aren't projected on, so their neighbours' counts and shares take in part of that weight."]}, "run_times": {"this_property": ["Our DFT code, r²SCAN single point with density of states (12 atoms, 84 k-points, 756-point k-mesh for the density of states): 29 s on 16 vCPUs (Intel Xeon)."]}}